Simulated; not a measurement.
{"formula": "TiRuZn", "space_group": "I4mm", "property": "Mössbauer parameters", "of": {"nucleus": "99Ru"}, "method": {"name": "r²SCAN", "program": "dft", "known_error": "In our tests its isomer shifts missed 11 measured ones by 0.06 mm/s on average, of a range of 1.9."}, "notes": ["The parameters are for atoms at rest. Velocities are for the γ ray of 89.4 keV. The coupling is eQVzz, for the excited level's tabulated quadrupole moment Q of +231 mb (Stone, IAEA, INDC(NDS)-0833, 2021).", "The isomer shift is against Ru metal, from the density at the nucleus by a straight line that is fitted to the measured shifts of 11 sites. Four of those are complex ions, which we calculated in salts of our own choice. We haven't compared this nucleus's calculated couplings with measured ones.", "The remaining notes are on the crystal's structure and ground state.", "In an intermetallic compound, boride, carbide or silicide of a transition metal, the gap in r²SCAN can be too wide as well as too narrow."], "structure": {"cell": {"a": 3.178, "c": 8.524}, "sites": [["Ti", "2a", 0, 0, 0], ["Ru", "2a", 0, 0, 0.351], ["Zn", "2a", 0, 0, 0.6798]], "relaxed_in": "r²SCAN", "starting_structure": "a calculated one from the Alexandria database"}, "values": {"sites": {"Ru": {"isomer_shift_mm_per_s": -0.19, "quadrupole_coupling_mm_per_s": -1.09, "Vzz_1e21_V_per_m2": -14.1, "asymmetry": 0, "Vzz_axis": "along c (towards a neighbouring Zn)"}}}, "ground_state": {"method": "r²SCAN", "program": "dft", "energy_above_hull_meV_per_atom": 68, "magnetic_order": "none"}, "notes_on_the_results": {"notes": ["By Löwdin's projections, Ru's d orbitals hold 7.60 electrons, and dxy + dx²−y² − (dxz + dyz)/2 − dz² is −0.22, with z along the axis of Vzz. These counts move charge from anions to cations, so they compare only between sites with like neighbours, and to about 0.03 electron. A positive imbalance makes Vzz more positive, but uneven p orbitals, which aren't counted, often outweigh it."]}, "run_times": {"this_property": ["r²SCAN single point with electric field gradients (3 atoms, 864 k-points): 7 s on 4 vCPUs (AMD EPYC).", "r²SCAN single point (3 atoms, 864 k-points): 9 s on 4 vCPUs (Intel Xeon).", "Together these used 64 vCPU-seconds."]}}